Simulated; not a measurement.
{"formula": "BaZn2Si2", "space_group": "I4/mmm", "property": "plasma frequency and Fermi velocity", "method": {"name": "r²SCAN", "program": "The DFT code and BoltzTraP2 26.3.1", "known_error": "In our tests on 28 metals, its plasma frequencies missed the measured ones by 13% in the median and were mostly too high, most of all in the magnets Fe and FeSn, at 1.7 and 2.6 times the measured."}, "notes": ["BoltzTraP2 interpolated the bands from 1224 irreducible k-points. The sums over the Fermi surface are at 300 K, without spin–orbit coupling. The plasma frequency is Drude's, unscreened. All electrons are taken to have one mean free path λ, which isn't calculated. Correlations that make electrons heavier are left out."], "caution": "Some of these results are doubtful; see the notes after them.", "values": {"plasma_frequency_eV": 3.7, "rms_fermi_velocity_1e5_m_per_s": 8.26, "resistivity_times_mean_free_path_1e-16_ohm_m2": 30.9, "lowest_plasma_frequency_eV": 3.12, "highest_plasma_frequency_eV": 3.97, "resistivity_times_mean_free_path_along_best_axis_1e-16_ohm_m2": 28.2, "resistivity_times_mean_free_path_along_worst_axis_1e-16_ohm_m2": 38.3}, "structure": {"cell": {"a": 4.497, "c": 10.096}, "sites": [["Ba", "2a", 0, 0, 0], ["Zn", "4d", 0, 0.5, 0.25], ["Si", "4e", 0, 0, 0.3794]], "relaxed_in": "r²SCAN", "starting_structure": "a calculated one from the Materials Project"}, "ground_state": {"method": "r²SCAN", "program": "dft", "energy_above_hull_meV_per_atom": 0, "magnetic_order": "none"}, "notes_on_the_results": {"notes": ["The plasma frequency is 3.97 eV in the ab plane and 3.12 along c, with a root mean square of 3.70.", "The resistivity times λ is 28.2 × 10⁻¹⁶ Ω m² in the ab plane and 38.3 along c, with a harmonic mean of 30.9.", "A check of the slopes at some points suggests that the interpolation makes the plasma frequency about 4% too low.", "The remaining notes are on the crystal's structure and ground state.", "Learned potentials relaxed some other structures of this formula and put them higher, and DFT didn't calculate them, so one may still be lower."]}, "run_times": {"this_property": ["r²SCAN single point with band energies, 5 runs (5 atoms, 432 k-points): from 8 s (bands at 89 k-points) to 19 s (bands at 320 k-points) on 4 vCPUs (Intel Xeon), summing to 73 s.", "r²SCAN single point with band energies, 2 runs (5 atoms, 432 k-points): 7 s (bands at 444 k-points) and 16 s (bands at 1,224 k-points) on 16 vCPUs (AMD EPYC).", "BoltzTraP2, band interpolation and Boltzmann transport, 4 runs (5 atoms, 4 bands): from 7 s (444 irreducible k-points) to 14 s (1,224 irreducible k-points) on 4 vCPUs (AMD EPYC), summing to 37 s.", "Together these used 13 vCPU-minutes."]}}